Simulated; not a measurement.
{"material": "amorphous SiO₂/largely crystalline HfO₂ with an oxide layer of 50% La and 50% Zr", "family": "dipole layers between amorphous silica and largely crystalline hafnia", "design": {"dopant": "Zr", "codopant": "La", "share": 50}, "added_cations_1e14_per_cm2": {"La": 3.63, "Zr": 3.63}, "method": "Learned potentials made this structure. NEP89 quenched the two films, and PET-MAD relaxed them, and then, with every mass set to 25 u, melted the middle of the stack at 5000 K, held it at 3200 K for 4.5 ps, cooled it to 1400 K in 9 ps and then to 100 K, and relaxed it. r²SCAN at 500 eV (PAW, Γ point, dipole correction) then relaxed it for up to 12 steps, towards 0.12 eV/Å. Atoms tagged 0 stayed where the potentials put them, and those tagged 2 moved as one body. The undoped stacks' and crystalline oxides' values were calculated beforehand in the DFT code, with the same PAW files. A threshold shift is the vacuum step of a blank, which is the same stack with a layer of HfO₂, less this stack's.", "check_against_measurements": "This method missed its check: for six elements, differences between mean shifts were 0.32 V off, where 0.25 was allowed and predicting no change gives 0.44. That supports a large change's direction, and not its size. The other quantities are unchecked. No measured shift was compared for Zr.", "limits": "There is no silicon channel, gate metal or fixed charge, and the layer was put at the interface by hand. The potentials have no explicit long-range electrostatics. PET-MAD's energies favour large dipoles more than r²SCAN's do, so it probably exaggerates differences between layers. The slab's free faces can set its gap. The melt's height is fixed by an assumed volume for each oxide, which the added thickness mostly repeats.", "note": "This is one small glass. Its step scatters from glass to glass by 0.6 to 1.2 V, depending on the layer, so only the mean of many is a prediction. A state's shares are as the DFT code divides it among the atoms, and another division would give other shares.", "zero_of_the_shifts": "The blank only adds HfO₂ to HfO₂, which should shift nothing, yet its vacuum step lies 0.26 ± 0.05 V from that of the stack with no layer, for an unknown cause. So the zero of these shifts is unsure by about that much, and those from the blank were mostly more negative than the measured ones.", "threshold_shift_of_all_cells_V": {"mean": -0.437, "standard_error": 0.067, "cells": 128, "mean_from_the_stack_with_no_layer": -0.173}, "r2SCAN": {"vacuum_step_hafnia_less_silica_eV": -1.41, "slab_gap_eV": 3.912, "highest_filled_state_shares": {"O": 0.94, "Si": 0.0, "Hf": 0.06, "Zr": 0.0, "La": 0.0}, "lowest_empty_state_shares": {"O": 0.4, "Si": 0.0, "Hf": 0.6, "Zr": 0.0, "La": 0.0}, "threshold_shift_V": 0.265, "largest_force_left_eV_per_angstrom": 0.091, "dopants": {"La": {"effective_coordination_number": 4.77, "oxygen_bond_angstrom": 2.393, "share_of_its_oxygens_on_Si": 0.29, "share_of_its_oxygens_on_Hf": 0.53}, "Zr": {"effective_coordination_number": 4.83, "oxygen_bond_angstrom": 2.057, "share_of_its_oxygens_on_Si": 0.4, "share_of_its_oxygens_on_Hf": 0.45}}, "Si_O_Si_bridges": 42, "oxygens_on_one_Si": 12, "O_O_bonds": 0}, "structure_from_the_learned_potentials": {"cell_angstrom": [10.5, 10.5, 29.0], "elements": "O O O O O O O O O Si O O Si Si O Si Si Si O O O O O O O Si O O O O O Si O O O O O O O O O O Si Si Si O Si O O O Si O O O Si Si O O Si Si Si O Si O Si Si O O Si O Si Si O Hf O O Hf Hf Hf O O Hf Hf O O O O Hf O O O O Hf Hf Hf Hf Hf O O O O Hf Hf O O O Hf O Hf O O O Hf Hf O O Hf O O Hf O Hf O O O Hf Hf O O O O O O Hf O O O O O O O O O O O O O O Zr O O O O La Zr La O O La O O O O Zr La Zr", "tags": "0110111011010100010100100010011100100001110011011111110100010000010011112111221212211112112211111122211222221222112122222212122111112212221211111111111111111111111111", "positions_angstrom": [[2.528, 2.356, 7.742], [2.552, 8.127, 11.203], [9.427, 0.866, 10.272], [9.384, 2.866, 5.469], [2.761, 2.754, 12.492], [0.107, 4.975, 12.27], [10.114, 8.748, 12.726], [5.701, 1.542, 8.127], [4.947, 1.602, 10.494], [1.579, 7.916, 9.904], [9.777, 0.232, 5.738], [0.513, 6.804, 10.368], [1.121, 2.605, 8.516], [8.318, 1.716, 11.123], [4.651, 5.591, 5.199], [5.046, 5.304, 8.353], [5.757, 1.38, 6.514], [9.719, 9.876, 9.746], [10.267, 6.33, 7.554], [6.263, 5.108, 15.224], [6.161, 8.542, 7.856], [0.676, 4.146, 8.359], [5.168, 9.95, 12.113], [8.3, 8.687, 6.187], [2.06, 7.514, 8.34], [2.782, 2.344, 6.123], [2.905, 0.374, 11.251], [6.246, 7.569, 5.414], [6.214, 5.723, 7.322], [8.744, 8.897, 10.538], [0.782, 9.393, 9.994], [9.929, 5.86, 11.112], [2.756, 3.814, 5.435], [6.211, 10.37, 6.04], [7.372, 2.416, 10.005], [10.495, 1.789, 7.674], [9.468, 9.701, 8.193], [2.093, 6.323, 6.03], [4.251, 1.66, 5.901], [6.374, 7.852, 10.554], [1.436, 2.296, 10.082], [4.525, 9.461, 9.624], [6.706, 8.83, 6.36], [8.045, 3.649, 6.055], [4.455, 0.091, 10.793], [1.362, 0.83, 17.281], [3.29, 5.213, 6.018], [7.442, 8.773, 12.907], [8.98, 2.822, 12.044], [4.68, 6.703, 9.139], [3.632, 4.034, 13.124], [5.445, 4.011, 9.256], [7.432, 0.737, 12.06], [8.738, 6.666, 11.896], [1.117, 7.121, 7.068], [6.167, 3.533, 14.806], [1.428, 1.684, 5.474], [7.371, 4.934, 5.227], [9.78, 4.975, 8.321], [1.963, 1.744, 11.511], [6.162, 5.963, 5.716], [6.855, 2.518, 6.079], [9.676, 9.382, 6.622], [8.59, 4.231, 7.495], [10.389, 1.69, 6.042], [5.522, 8.152, 9.269], [3.717, 4.89, 7.548], [0.492, 8.458, 6.377], [6.594, 10.169, 12.926], [9.238, 5.113, 9.836], [5.868, 2.45, 9.451], [8.717, 8.282, 12.035], [3.548, 8.912, 23.801], [1.877, 4.227, 19.164], [9.595, 2.134, 18.719], [3.055, 7.609, 16.32], [1.798, 2.512, 23.371], [1.799, 7.761, 23.368], [8.607, 3.846, 19.456], [7.05, 6.471, 23.737], [5.418, 0.905, 18.324], [3.548, 5.097, 22.27], [5.299, 7.76, 23.369], [2.861, 2.429, 19.386], [5.598, 2.515, 15.953], [4.09, 7.719, 19.476], [7.354, 5.354, 20.111], [0.052, 10.347, 22.27], [8.844, 6.833, 17.88], [5.223, 3.994, 19.098], [0.046, 3.662, 23.794], [5.297, 9.227, 21.981], [1.874, 0.577, 19.287], [5.331, 9.344, 19.294], [5.189, 2.214, 19.757], [7.846, 5.719, 16.367], [5.685, 0.503, 16.291], [5.527, 9.089, 17.258], [0.049, 6.473, 23.737], [3.55, 1.222, 23.743], [1.799, 3.976, 21.979], [5.374, 6.022, 19.472], [8.746, 8.8, 16.84], [8.801, 9.231, 21.977], [1.801, 1.249, 21.789], [8.802, 6.502, 21.783], [8.798, 2.51, 23.364], [0.05, 8.914, 23.795], [8.688, 0.651, 19.7], [7.046, 3.66, 23.79], [5.295, 1.248, 21.783], [7.05, 1.221, 23.734], [8.667, 7.429, 19.777], [1.99, 7.444, 19.712], [5.298, 6.499, 21.785], [6.633, 7.809, 19.728], [5.297, 2.51, 23.364], [8.798, 3.979, 21.976], [8.804, 1.251, 21.781], [0.048, 5.096, 22.269], [1.801, 6.498, 21.785], [7.049, 10.344, 22.268], [0.08, 7.709, 20.152], [3.549, 3.663, 23.796], [2.844, 4.436, 14.52], [7.048, 5.096, 22.268], [3.549, 10.345, 22.274], [0.019, 4.508, 20.031], [0.212, 2.761, 14.757], [0.12, 8.638, 16.258], [1.604, 6.148, 18.308], [0.113, 0.154, 20.195], [1.802, 9.225, 21.977], [8.8, 7.763, 23.365], [6.882, 10.369, 20.242], [3.548, 6.471, 23.74], [0.049, 1.221, 23.74], [5.296, 3.977, 21.974], [7.303, 2.399, 19.906], [7.049, 8.912, 23.794], [1.98, 9.567, 14.324], [7.443, 7.663, 15.829], [5.1, 3.39, 13.569], [5.889, 6.17, 17.552], [8.285, 4.088, 17.527], [1.691, 3.864, 17.184], [7.769, 3.154, 14.577], [3.824, 5.156, 12.043], [1.4, 9.548, 12.505], [9.48, 5.365, 15.197], [3.694, 10.454, 20.148], [3.313, 5.342, 20.127], [6.255, 0.095, 14.416], [4.767, 7.18, 12.073], [5.143, 7.435, 16.089], [9.206, 2.132, 16.424], [8.766, 9.292, 18.802], [4.972, 7.597, 14.217], [1.341, 5.887, 16.0], [0.836, 0.975, 12.359], [2.016, 9.156, 18.551], [3.7, 0.278, 16.055], [7.95, 0.196, 16.648], [9.574, 3.88, 13.61], [2.5, 2.302, 15.644], [2.046, 9.415, 16.387]]}, "structure_after_r2SCAN": {"cell_angstrom": [10.5, 10.5, 29.0], "elements": "O O O O O O O O O Si O O Si Si O Si Si Si O O O O O O O Si O O O O O Si O O O O O O O O O O Si Si Si O Si O O O Si O O O Si Si O O Si Si Si O Si O Si Si O O Si O Si Si O Hf O O Hf Hf Hf O O Hf Hf O O O O Hf O O O O Hf Hf Hf Hf Hf O O O O Hf Hf O O O Hf O Hf O O O Hf Hf O O Hf O O Hf O Hf O O O Hf Hf O O O O O O Hf O O O O O O O O O O O O O O Zr O O O O La Zr La O O La O O O O Zr La Zr", "tags": "0110111011010100010100100010011100100001110011011111110100010000010011112111221212211112112211111122211222221222112122222212122111112212221211111111111111111111111111", "positions_angstrom": [[2.528, 2.356, 7.742], [2.585, 8.081, 11.213], [9.46, 0.817, 10.24], [9.384, 2.866, 5.469], [2.788, 2.68, 12.408], [0.156, 4.809, 12.244], [10.147, 8.7, 12.73], [5.701, 1.542, 8.127], [4.967, 1.58, 10.504], [1.604, 7.857, 9.919], [9.777, 0.232, 5.738], [0.584, 6.71, 10.401], [1.121, 2.605, 8.516], [8.309, 1.649, 11.038], [4.651, 5.591, 5.199], [5.046, 5.304, 8.353], [5.757, 1.38, 6.514], [9.746, 9.82, 9.743], [10.267, 6.33, 7.554], [6.131, 4.778, 15.214], [6.161, 8.542, 7.856], [0.676, 4.146, 8.359], [5.16, 9.903, 12.121], [8.3, 8.687, 6.187], [2.06, 7.514, 8.34], [2.782, 2.344, 6.123], [2.907, 0.326, 11.21], [6.246, 7.569, 5.414], [6.214, 5.723, 7.322], [8.798, 8.8, 10.516], [0.802, 9.33, 10.011], [9.99, 5.756, 11.13], [2.756, 3.814, 5.435], [6.211, 10.37, 6.04], [7.39, 2.386, 9.928], [10.495, 1.789, 7.674], [9.468, 9.701, 8.193], [2.093, 6.323, 6.03], [4.251, 1.66, 5.901], [6.396, 7.833, 10.531], [1.422, 2.267, 10.064], [4.545, 9.453, 9.615], [6.706, 8.83, 6.36], [8.045, 3.649, 6.055], [4.471, 0.066, 10.793], [1.533, 0.323, 17.209], [3.29, 5.213, 6.018], [7.475, 8.682, 12.844], [8.91, 2.739, 12.01], [4.678, 6.696, 9.144], [3.736, 3.808, 13.17], [5.439, 4.005, 9.258], [7.424, 0.61, 11.892], [8.825, 6.585, 11.924], [1.117, 7.121, 7.068], [6.161, 3.174, 14.824], [1.428, 1.684, 5.474], [7.371, 4.934, 5.227], [9.78, 4.975, 8.321], [1.963, 1.686, 11.463], [6.162, 5.963, 5.716], [6.855, 2.518, 6.079], [9.676, 9.382, 6.622], [8.59, 4.231, 7.495], [10.389, 1.69, 6.042], [5.525, 8.143, 9.262], [3.717, 4.89, 7.548], [0.492, 8.458, 6.377], [6.643, 10.081, 12.843], [9.248, 5.089, 9.839], [5.864, 2.441, 9.448], [8.771, 8.198, 12.016], [3.75, 8.312, 23.67], [2.076, 3.675, 19.08], [9.767, 1.589, 18.576], [3.164, 7.137, 16.112], [2.001, 1.911, 23.24], [2.001, 7.16, 23.237], [8.806, 3.281, 19.342], [7.252, 5.871, 23.606], [5.623, 0.391, 18.251], [3.75, 4.496, 22.139], [5.501, 7.159, 23.238], [3.075, 1.876, 19.299], [5.654, 2.105, 15.954], [4.277, 7.164, 19.372], [7.546, 4.78, 19.998], [0.254, 9.746, 22.139], [9.006, 6.281, 17.746], [5.453, 3.45, 18.93], [0.248, 3.062, 23.663], [5.5, 8.626, 21.85], [2.068, 0.042, 19.203], [5.53, 8.782, 19.189], [5.396, 1.713, 19.661], [7.916, 5.203, 16.281], [5.808, 0.035, 16.24], [5.68, 8.57, 17.151], [0.252, 5.872, 23.606], [3.752, 0.622, 23.612], [2.001, 3.375, 21.848], [5.569, 5.465, 19.381], [8.916, 8.243, 16.718], [9.003, 8.63, 21.846], [2.003, 0.649, 21.658], [9.004, 5.901, 21.652], [9.001, 1.909, 23.233], [0.252, 8.313, 23.664], [8.874, 0.083, 19.542], [7.248, 3.06, 23.659], [5.498, 0.647, 21.652], [7.252, 0.62, 23.603], [8.852, 6.862, 19.654], [2.176, 6.943, 19.631], [5.501, 5.898, 21.654], [6.836, 7.266, 19.665], [5.499, 1.91, 23.233], [9.0, 3.378, 21.845], [9.006, 0.65, 21.65], [0.25, 4.495, 22.138], [2.003, 5.897, 21.654], [7.251, 9.744, 22.137], [0.266, 7.172, 20.051], [3.751, 3.063, 23.665], [2.947, 4.101, 14.578], [7.25, 4.495, 22.138], [3.751, 9.745, 22.143], [0.216, 3.948, 19.932], [0.292, 2.46, 14.691], [0.306, 8.072, 16.131], [1.836, 5.61, 18.266], [0.298, -0.398, 20.066], [2.004, 8.624, 21.846], [9.002, 7.162, 23.234], [7.089, 9.802, 20.118], [3.751, 5.87, 23.61], [0.251, 0.621, 23.609], [5.498, 3.376, 21.843], [7.504, 1.842, 19.817], [7.251, 8.311, 23.663], [1.963, 9.647, 14.326], [7.595, 7.147, 15.715], [5.125, 2.98, 13.564], [6.109, 5.731, 17.506], [8.462, 3.587, 17.43], [1.797, 3.309, 17.136], [7.813, 2.996, 14.636], [4.029, 5.039, 12.234], [1.418, 9.518, 12.486], [9.599, 5.062, 15.118], [3.869, 9.852, 20.032], [3.558, 4.729, 20.033], [6.45, 0.044, 14.338], [4.826, 7.116, 12.071], [5.258, 6.921, 15.97], [9.311, 1.639, 16.295], [8.962, 8.712, 18.686], [5.203, 7.546, 14.189], [1.417, 5.416, 15.983], [0.828, 0.924, 12.307], [2.189, 8.628, 18.43], [3.87, -0.206, 16.013], [8.144, -0.345, 16.589], [9.669, 3.646, 13.589], [2.628, 1.811, 15.55], [2.173, 8.959, 16.301]]}, "run_times": ["melt and quench of 2 cells with the learned potential PET-MAD, 64 runs (166 atoms): 2,901 to 5,282 s each on 4 vCPUs (AMD EPYC, Intel Xeon).", "r²SCAN relaxation, 128 runs (166 atoms): 140 to 1,942 s each on 16 vCPUs (AMD EPYC, Intel Xeon).", "HSE06 single point, 4 runs (166 atoms): 425 to 568 s each on 16 vCPUs (AMD EPYC)."]}